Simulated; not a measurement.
{"formula": "BaIr2GaAs", "space_group": "I4mm", "property": "band gap", "method": {"name": "HSE06, without phonons or spin–orbit coupling, but for the values that name the coupling", "program": "dft", "known_error": "In our tests HSE06 closed several narrow gaps, of up to 0.3 eV, and an optical one of 0.75 eV. A zero can also be false where the real crystal has a lower symmetry."}, "structure": {"cell": {"a": 4.199, "c": 12.071}, "sites": [["Ba", "2a", 0, 0, 0], ["Ir", "4b", 0, 0.5, 0.241], ["Ga", "2a", 0, 0, 0.3492], ["As", "2a", 0, 0, 0.6393]], "relaxed_in": "r²SCAN", "starting_structure": "a calculated one from the Open Quantum Materials Database"}, "values": {"band_gap_eV": 0.0, "band_gap_with_spin_orbit_eV": 0.0}, "ground_state": {"method": "r²SCAN", "program": "dft", "energy_above_hull_meV_per_atom": 14, "band_gap_eV": 0.0, "band_gap_with_spin_orbit_eV": 0.0, "magnetic_order": "none"}, "notes_on_the_results": {"notes": ["When HSE06 is made self-consistent with spin–orbit coupling, there is still no gap."]}, "run_times": {"this_property": ["HSE06 single point with band energies (5 atoms, 147 k-points, bands at 5 k-points): 18 s on 16 vCPUs (AMD EPYC).", "r²SCAN+SOC single point with band energies (5 atoms, 243 k-points, with a search for the band edges over many further k-points): 13 s on 16 vCPUs (AMD EPYC).", "HSE06+SOC single point with band energies (5 atoms, 147 k-points, bands at 4 k-points): 2.5 min on 16 vCPUs (AMD EPYC).", "Together these used 49 vCPU-minutes."]}}